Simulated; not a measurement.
{"defect": "C in place of O", "place": "9.8 Å from the electrode's outer plane at interface 1, in the monoclinic HfO₂", "stack": "monoclinic HfO₂(010) between Mo(110) electrodes", "series": ["C in place of O, in a stack of monoclinic HfO₂(010) between Mo(110) electrodes, by its depth", "Impurities in place of O in the middle of the oxide, in a stack of monoclinic HfO₂(010) between Mo(110) electrodes, by the element", "C in place of O in the middle of the oxide, for monoclinic HfO₂ between electrodes, by the electrode"], "model": "The clean cell has 243 atoms and an area of 107 Å², with sides of 10.6 and 10.2 Å. It repeats the electrode and the oxide with no vacuum, so it's a shorted capacitor with two interfaces, whose outer planes of metal are 21.0 Å apart. The electrode is 5 atomic planes of bcc Mo(110). It's strained by +2.5% and −1.0% in the plane, to fit the oxide, which has r²SCAN's lattice. The oxide has its exact formula, with no further oxygen for the electrode. From interface 1 to 2, its planes of 8 cations have 8, 16, 16, 16, 16, 16, 16 and 8 O atoms before, between and after them. The learned potential PET-MAD annealed its faces from 2200 K, with springs that kept the electrode whole and the layers from mixing. r²SCAN took the lowest of 3 such stacks, tried 14 local disturbances on it (none of the last round lowered it by over 0.06 eV), and relaxed its atoms and period. It is one model, and a real interface has many structures.", "method": "Plane-wave PAW DFT, with waves that fade out about a cutoff of 510 eV and end at 561, a shifted 2×2×1 k-mesh and 0.2 eV of Gaussian smearing, extrapolated to none. The meta-GGA r²SCAN and the screened hybrid HSE06 each relaxed all the atoms, and the meta-GGA LAK is a single point on r²SCAN's structures. Each functional's last run had a search for lower electronic states, and a free spin unless a note says otherwise. A hybrid gives the oxide the widest gap of these, and is the least suited to the metal. The learned potential PET-MAD relaxed 14 starts at this site. r²SCAN relaxed 3 of the resulting forms, and then the lowest with its ions moved as for a higher and a lower charge. HSE06 began from r²SCAN's lowest, from any near rival of another charge, and with those moves if a level lay near the Fermi level. Before r²SCAN's lowest form was chosen, another learned potential relaxed 64 distortions of the best so far, which gave no new form to try. The lattice is the clean stack's. Every formation energy includes r²SCAN's step to a 4×4×1 mesh, which is +0.03 eV. The oxide's band edges are its bulk's in the same functional, lined up by the potential at its inner atoms. The cell is neutral, so any charge on the defect comes from the electrodes, whose Fermi level sets it. Every value is for this cell's 9.4 × 10¹³ defects per cm², with no correction to a lone defect. Inside the oxide that density favours smaller charges, lowers a positive defect's levels and raises a negative one's. No value has vibrations or temperature.", "known_errors": "Against 10 measured barriers for electrons, in stacks with stoichiometric interfaces, HSE06 was 1.34 eV off on average (42% of their size), mostly too low. That failed our check, as it did no better between like cases than predicting no change. Against 8 measured barriers for electrons, in stacks with oxidised interfaces, HSE06 was 0.80 eV off on average (25% of their size), mostly too low. That failed our check, as it did no better between like cases than predicting no change. A defect's shift of the barrier had the measured sign in 9 of 9 cases in HSE06, as a median over sites, though 7 of those medians were under 0.1 eV. No formation energy or size of a shift was checked. Where this model's barriers differ from a real gate's, a defect inside the oxide can take another charge there, and its energy differs by about its charge times that. In r²SCAN, doubling the cell's area (at one k-point) lowered the formation energies of charged defects inside the oxide by 0.07 to 0.21 eV in HfO₂ (four cases, averaging 3.5% of their mean size) and by 0.4 to 0.5 eV in SiO₂ (three, 23%). It moved two in amorphous Al₂O₃ by −0.1 and +0.7 eV, the second of which had rebuilt the small cell's glass, and two at an interface by up to 0.06 eV. A harder search, from other random starts, agreed within 0.02 eV in 22 of 23 sampled cases, and lowered one O vacancy in a glass by 1.4 eV (23%). Both used only PET-MAD. Further starts from another learned potential lowered 5 of 50 cases by over 0.1 eV, by a median of 0.4 eV (19%) and up to 4.8, and the method says whether this case had those. No search annealed, so a lower form can still be missed, above all in a glass.", "notes": ["By a continuum model that is good to about a factor of two, with a charge of −2 its periodic copies raise the formation energy by roughly 0.3 eV, against a lone defect's between the same electrodes."], "conventions": "A formation energy exchanges atoms with graphite and O₂ molecules. A solid element has its r²SCAN structure and no spin. Edges and peaks count from the Fermi level, and the near atoms' places from the defect, with z rising through the oxide from interface 1 to 2. The barrier runs from the Fermi level to the oxide's conduction edge, and HSE06's is for its own relaxed stack. The bands' shift fades towards a far electrode because the two are shorted. A peak is one in the density of Kohn–Sham states on the oxide's atoms near the defect, between −5 and +2.8 eV, and isn't a charge transition level. An orbital of both spins that lay wholly on those atoms would count as two states. The defect's charge state counts from the clean site, and is inferred from the count of electrons, the spin and the electrode's gain of Bader electrons, where those agree. Other charge states are given if they were found within 0.7 eV in r²SCAN, or 0.35 in HSE06. The electrode's gain is a tenth to four fifths of the charge, since the oxide's polarisation offsets part of it, and its outer layer can take part.", "the_site_in_the_clean_stack_in_r²SCAN": [{"atom": "O155", "bonds_angstrom": ["Hf 2.04", "Hf 2.05", "Hf 2.14"], "bader_charge": -1.34}], "formation_energy_eV": {"HSE06": 7.98, "LAK": 8.21, "r²SCAN": 7.93}, "inferred_charge_state": {"HSE06": "−2", "LAK": "−2", "r²SCAN": "−2"}, "electron_barrier_of_the_clean_interface_eV": {"HSE06": 1.46, "LAK": 1.26, "r²SCAN": 1.12}, "agreement_of_the_functionals": {"formation_energy": "the same sign in all, with a spread of 0.28 eV, or 3% of its mean size"}, "relaxed_structure": {"HSE06": {"bonds_angstrom": {"C244": {"Hf139": 2.01, "Hf163": 2.03, "Hf158": 2.08}}, "largest_move_of_a_host_atom_angstrom": {"within 5 Å": 0.28, "beyond": 0.11}, "near_atoms_angstrom": {"C244": [0.0, 0.0, 0.0], "Hf139": [0.69, -0.93, -1.64], "Hf163": [-0.2, 1.81, 0.89], "Hf158": [-1.84, -0.85, 0.47], "O145": [-0.74, -2.47, -0.66], "O166": [-2.05, 0.89, 1.55], "O179": [0.61, 0.91, 2.61], "O175": [-0.62, -1.83, 2.12], "O143": [2.63, 0.04, -1.22], "O131": [0.71, 0.82, -2.8], "O151": [1.11, 2.77, -0.59], "O142": [-2.86, 0.09, -1.06], "O149": [1.96, -2.36, -0.59], "O147": [-1.56, 2.76, -0.64], "Hf161": [0.6, -3.12, 0.88], "O171": [2.03, -1.77, 1.95], "Hf159": [3.29, -0.89, 0.46]}}, "r²SCAN": {"bonds_angstrom": {"C244": {"Hf139": 2.01, "Hf163": 2.02, "Hf158": 2.08}}, "largest_move_of_a_host_atom_angstrom": {"within 5 Å": 0.27, "beyond": 0.1}}}, "other_minima_without_the_electronic_search": {"r²SCAN": [{"eV_higher": 1.78, "bonded_to": "three Hf and one O"}, {"eV_higher": 2.27, "bonded_to": "three Hf and one O"}]}, "electrons": {"HSE06": {"oxide_edges_nearest_the_defect_in_the_clean_stack_eV": {"valence": -4.21, "conduction": 1.47}, "those_edges_as_the_layer_of_defects_shifts_them_eV": {"valence": -3.62, "conduction": 2.06}, "peaks_that_it_adds_in_that_gap": [{"eV": -1.8, "state": "filled", "states_on_the_near_atoms": 1.8, "mostly_on": ["C244", "Hf139", "Hf163"]}, {"eV": -1.29, "state": "filled", "states_on_the_near_atoms": 3.7, "mostly_on": ["C244"]}], "bader_electrons_gained_by_the_electrode": -0.55, "bader_charges": {"C244": -1.85, "Hf139": 2.52, "Hf163": 2.55, "Hf158": 2.58}, "their_changes_from_the_clean_stack": {"Hf139": -0.25, "Hf163": -0.22, "Hf158": -0.19}, "spin_on_the_near_atoms_muB": 0.0, "shift_of_the_oxide's_bands_eV_by_distance_from_that_interface": {"4 Å": 0.21, "7 Å": 0.47, "11 Å": 0.59, "14 Å": 0.43, "17 Å": 0.21}}, "LAK": {"oxide_edges_nearest_the_defect_in_the_clean_stack_eV": {"valence": -3.53, "conduction": 1.27}, "those_edges_as_the_layer_of_defects_shifts_them_eV": {"valence": -2.93, "conduction": 1.88}, "peaks_that_it_adds_in_that_gap": [{"eV": -0.96, "state": "filled", "states_on_the_near_atoms": 4.8, "mostly_on": ["C244"]}], "bader_electrons_gained_by_the_electrode": -0.54, "bader_charges": {"C244": -1.88, "Hf139": 2.54, "Hf163": 2.56, "Hf158": 2.59}, "their_changes_from_the_clean_stack": {"Hf139": -0.24, "Hf163": -0.22, "Hf158": -0.19}, "spin_on_the_near_atoms_muB": 0.0, "shift_of_the_oxide's_bands_eV_by_distance_from_that_interface": {"4 Å": 0.23, "7 Å": 0.49, "11 Å": 0.6, "14 Å": 0.44, "17 Å": 0.23}}, "r²SCAN": {"oxide_edges_nearest_the_defect_in_the_clean_stack_eV": {"valence": -3.46, "conduction": 1.13}, "those_edges_as_the_layer_of_defects_shifts_them_eV": {"valence": -2.87, "conduction": 1.71}, "peaks_that_it_adds_in_that_gap": [{"eV": -1.3, "state": "filled", "states_on_the_near_atoms": 1.8, "mostly_on": ["C244", "Hf139", "Hf163"]}, {"eV": -0.86, "state": "filled", "states_on_the_near_atoms": 3.7, "mostly_on": ["C244"]}], "bader_electrons_gained_by_the_electrode": -0.49, "bader_charges": {"C244": -1.8, "Hf139": 2.48, "Hf163": 2.51, "Hf158": 2.54}, "their_changes_from_the_clean_stack": {"Hf139": -0.25, "Hf163": -0.22, "Hf158": -0.19}, "spin_on_the_near_atoms_muB": 0.0, "shift_of_the_oxide's_bands_eV_by_distance_from_that_interface": {"4 Å": 0.21, "7 Å": 0.46, "11 Å": 0.58, "14 Å": 0.42, "17 Å": 0.22}}}, "run_times": ["search of the defect's forms with the learned potential PET-MAD (243 atoms): 107 s on 16 vCPUs (Intel Xeon).", "relaxation with r²SCAN (243 atoms): 127 s on 16 vCPUs (AMD EPYC).", "single point with r²SCAN, 4 runs (243 atoms): 264 to 1,894 s each on 32 vCPUs (AMD EPYC, AMD EPYC 9755).", "relaxation with r²SCAN, 5 runs (243 atoms): 849 to 2,570 s each on 32 vCPUs (AMD EPYC, AMD EPYC 9755, Intel Xeon).", "relaxations with a learned potential, and not DFT (243 atoms): 14 s on one shared H100.", "single point with HSE06, 2 runs (243 atoms): 216 to 222 s each on one H200.", "relaxation with HSE06 (243 atoms): 44 s on one H100.", "relaxation with HSE06, 3 runs (243 atoms): 2,005 to 6,174 s each on 60 vCPUs (AMD EPYC, Intel Xeon).", "single point with HSE06 (243 atoms): 252 s on one H100.", "single point with LAK, 2 runs (243 atoms): 887 to 2,248 s each on 32 vCPUs (AMD EPYC, AMD EPYC 9755)."]}